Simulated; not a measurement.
{"formula": "Pd2Au3In", "space_group": "Fddd", "property": "orbital make-up of the electronic states", "method": {"name": "r²SCAN, with Löwdin's projections of the states", "program": "our DFT code", "known_error": "In our tests on 61 crystals, our DFT code and VASP agreed within 0.05 eV on a centre and 1 point on a share nine times in ten, but another choice of orbitals often changes a share by 10 to 60% of itself, and typically moves a centre by 0.1 eV, or by 0.3 for an early metal's d and 0.7 for a metal's p."}, "notes": ["Our DFT code projects the states on free atoms' orbitals, made orthogonal by Löwdin's method, and our own script averages over energy, so counts and shares are approximate.", "A shell's centre is the mean energy of the middle 80% of its filled states, over all its element's atoms, and its marks are the means around their 10% and 90% points. Its count includes its share of the bonds, so a formally empty shell has one too.", "Energies are from the Fermi level, and states are counted down to −12 eV, or −17 for In 5s and In 5p. A shell may have gaps between its marks, so its centre is a mean and needn't be a level. Weight in a distant band can pull a mark far out, and the centre too.", "Densities of states are of both spins, and are converged to about 5%, except beside narrow peaks and in dips. Those at the Fermi level are averaged over about 0.1 eV, so beside a steep edge they take in its tail.", "The rest of the states lies in shells that aren't named, such as most elements' outer s, or in no orbital, as between the atoms. Most metals' empty p shells aren't projected on, so their neighbours' counts and shares take in part of that weight.", "These states are calculated without spin–orbit coupling, which would split Au 5d and In 5p."], "structure": {"origin_choice": 2, "cell": {"a": 5.819, "b": 8.067, "c": 17.35}, "sites": [["Pd", "16g", 0.125, 0.125, 0.4571], ["Au", "8a", 0.125, 0.125, 0.125], ["Au", "16g", 0.125, 0.125, 0.2907], ["In", "8b", 0.125, 0.125, 0.625]], "relaxed_in": "r²SCAN", "starting_structure": "a calculated one from the Alexandria database"}, "values": {"filled_shells": {"Pd 4d": {"electrons_per_atom": 9.4, "centre_eV": -2.51, "lower_mark_eV": -4.9, "upper_mark_eV": -1.2}, "Au 5d": {"electrons_per_atom": 9.7, "centre_eV": -4.54, "lower_mark_eV": -6.2, "upper_mark_eV": -2.2}, "In 5s": {"electrons_per_atom": 1.2, "centre_eV": -6.47, "lower_mark_eV": -8.6, "upper_mark_eV": -1.5}, "In 5p": {"electrons_per_atom": 2.2, "centre_eV": -4.0, "lower_mark_eV": -6.9, "upper_mark_eV": -0.6}}, "states_at_the_fermi_level_per_eV_per_atom": 0.3, "mean_states_per_eV_per_atom_in_ranges_from_the_fermi_level": {"−1.5 to 0 eV": 0.7, "−0.3 to 0 eV": 0.31, "0 to 0.3 eV": 0.3, "0 to 1.5 eV": 0.3}, "shares_at_the_fermi_level_percent": {"Pd 4d": 27, "In 5p": 21, "Au 5d": 16, "In 5s": 6, "the rest": 31}, "states_at_the_fermi_level_per_eV_per_atom_of_its_element": {"Pd 4d": 0.24, "Au 5d": 0.094, "In 5s": 0.1, "In 5p": 0.38}}, "ground_state": {"method": "r²SCAN", "program": "our DFT code", "energy_above_hull_meV_per_atom": 44, "magnetic_order": "none"}, "notes_on_the_results": {"notes": ["Within 1.5 eV of the Fermi level the density of states, per eV and atom and averaged over about 0.1 eV, is highest (1.97) at the lower end of that range. Within 1.5 eV of the Fermi level it is lowest (0.29) at +1.40 eV."]}, "run_times": {"this_property": ["Our DFT code, r²SCAN single point with density of states (12 atoms, 8×8×8 k-mesh, 15×15×15 k-mesh for the density of states): 56 s on 16 vCPUs (AMD EPYC)."]}}